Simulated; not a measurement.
{"formula": "MgTaMoO6", "space_group": "P4_2nm", "property": "magnetic ordering temperature, exchange couplings and magnons", "method": {"name": "r²SCAN+U (U = 2.7 eV on Mo) fit to collinear orders' energies, with a classical Monte Carlo", "program": "The DFT code and UppASD 6.0.2", "known_error": "On oxides and fluorides with a U it was mostly too low, and came within a quarter of the measured ordering temperature for 7 of 9 in our first test but only 1 of 11 in a second, where it gave 0.1 to 2 times the measured one, and it was far too high for a ferromagnetic iodide."}, "notes": ["These values belong to the calculated collinear order, which may well not be the real one, and another order would have others.", "The couplings are from the energies of collinear orders, with the relaxed crystal held. 14 runs were made, in cells of up to 36 atoms. The k-meshes have 24 to 75 points.", "The Curie–Weiss temperature is much rougher than an ordering temperature, and can have the wrong sign where couplings compete.", "A coupling's neighbours are the number of such pairs that an atom of its first site has, on average.", "With the same couplings, quantum spins S would have mean-field and Curie–Weiss temperatures (S + 1)/S times as large as these classical ones.", "With a U the couplings and magnons may still be too strong. Classical spins order too low, which can hide that in the temperature.", "The values leave out spin–orbit coupling.", "The remaining notes are on the crystal's structure and ground state.", "The gap in r²SCAN+U may be too narrow, but a U on Mo or W can also open a gap in a crystal that is really a metal.", "r²SCAN+U can choose the wrong magnetic order, or give one to a crystal that really has none.", "A U can give moments to a compound with one d electron that really has none, as it does the metal SrVO₃, and VO₂, whose ions really pair."], "caution": "Some of these results are doubtful; see the notes after them.", "structure": {"cell": {"a": 4.656, "c": 9.31}, "sites": [["Mg", "2a", 0, 0, 0], ["Ta", "2a", 0, 0, 0.3402], ["Mo", "2a", 0, 0, 0.6684], ["O", "4c", 0.1922, 0.1922, 0.4992], ["O", "4c", 0.2029, 0.2029, 0.8272], ["O", "4c", 0.2103, 0.2103, 0.1762]], "relaxed_in": "r²SCAN+U (U = 2.7 eV on Mo)", "starting_structure": "a calculated one from the Alexandria database"}, "values": {"curie_temperature_K": 3.7, "mean_field_temperature_K": 5.4, "curie_weiss_temperature_K": 5.4, "model_keeps_the_order": true, "magnon_bandwidth_meV": 7.2, "spin_wave_stiffness_meV_Å2": 12, "exchange_stiffness_pJ_per_m": 0.05, "mean_spins_with_what_they_induce_μB": {"Mo": 1.0}, "chief_couplings": [{"pair": "Mo–Mo", "distance_Å": 4.66, "neighbours": 4, "J_meV": 0.22}, {"pair": "Mo–Mo", "distance_Å": 5.7, "neighbours": 4, "J_meV": 0.23}, {"pair": "Mo–Mo", "distance_Å": 5.7, "neighbours": 4, "J_meV": -0.17}, {"pair": "Mo–Mo", "distance_Å": 6.58, "neighbours": 2, "J_meV": 0.14}, {"pair": "Mo–Mo", "distance_Å": 9.31, "neighbours": 2, "J_meV": 0.0}]}, "ground_state": {"method": "r²SCAN+U", "program": "dft", "energy_above_hull_meV_per_atom": 43, "magnetic_order": "ferromagnetic", "kind_of_order_is_decided_in_this_method": false}, "notes_on_the_results": {"notes": ["They are fitted to E = −Σ J e·e over pairs of unit vectors, so a positive J favours parallel spins. There are 5 couplings, out to 9.3 Å, which take in those of longer bonds. The fit has no separate term for 3 bonds within that reach. The fit misses the energies by 0.00 meV per spin, where those energies span 1.8 meV per spin.", "All of one atom's couplings add up to: Mo +1.41 meV.", "In the model this order is stable against every small turn, so no spiral, canting or other order lies lower.", "Couplings that oppose this order cancel 32% of those that favour it. The Monte Carlo's figure is sensitive to errors in that share.", "The magnons are from linear spin-wave theory without anisotropy. Their stiffness is the geometric mean of three principal values that run from 5.9 to 17 meV Å².", "The remaining notes are on the crystal's structure and ground state.", "The magnetic order is undecided, since the lowest states are too close to rank with confidence.", "The gap depends on the order: in r²SCAN+U and on the same k-points, another state, with opposed spins and no net moment, has a gap that is 0.17 eV wider."]}, "run_times": {"this_property": ["r²SCAN+U single point, 9 runs (spin-polarised): from 23 s (18 atoms, 75 k-points) to 66 s (36 atoms, 36 k-points) on 4 vCPUs (AMD EPYC), summing to 7.3 min.", "r²SCAN+U single point, 5 runs (36 atoms, spin-polarised): from 21 s (24 k-points) to 44 s (32 k-points) on 16 vCPUs (AMD EPYC), summing to 2.4 min.", "UppASD, classical Heisenberg Monte Carlo temperature scan with the model's ground state and spin waves (2 spins and 16 couplings per cell, supercells of some thousands of spins): 24 s on 16 vCPUs (AMD EPYC).", "Together these used 73 vCPU-minutes."]}}